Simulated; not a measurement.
{"formula": "Ba8Nb7O24", "space_group": "P3m1", "property": "relaxed structure and formation energy", "method": {"name": "r²SCAN", "program": "dft", "known_error": "On oxides and halides in our tests, it missed measured formation enthalpies by 0.07 eV per atom and volumes by 1% on average. Its competing phases and elements may have used any of our builds. Put on one zero, their energies agreed within 0.13 meV per atom in nine of ten, but about one magnetic run in fifty ended in another state."}, "notes": ["A learned potential took the relaxation's first steps, and DFT finished it. No distortion of lower symmetry was looked for, except any that an order of spins or orbitals brings, so the crystal may be unstable against one.", "The hull is built from a list of measured and predicted phases of these elements, in the same method. Most of those were relaxed by a learned potential and then loosely by DFT, which in a few left the potential's cell as it was.", "In our tests the cohesive energies of 22 transition metals missed by 0.4 eV per atom on average, and a compound carries its elements' errors in proportion.", "The states at the Fermi level are averaged over about 0.1 eV.", "A label such as Ba1 counts that element's sites, in the structure's order.", "The formation energy is relative to bcc Ba, bcc Nb and O₂ molecules.", "Our list of phases has no other structure of this formula, so none was compared.", "The relaxed crystal is itself among the listed phases, one from the Materials Project.", "Without a U, r²SCAN can turn an insulating oxide or halide with moments into a metal.", "r²SCAN can give a metal moments that are too large, or that the real one lacks, and can choose the wrong order."], "caution": "Some of these results are doubtful; see the notes after them.", "values": {"formation_energy_eV_per_atom": -3.143, "energy_above_hull_meV_per_atom": 32, "cohesive_energy_eV_per_atom": 6.46, "band_gap_eV": 0.0, "states_at_fermi_level_per_eV_per_atom": 0.13, "unenhanced_sommerfeld_coefficient_mJ_per_K2_per_mol_of_atoms": 0.3, "density_g_per_cm3": 6.27, "volume_Å3_per_atom": 14.48, "magnetic_order": "ferromagnetic", "kind_of_order_is_decided_in_this_method": false, "net_moment_μB_per_formula_unit": 0.37, "dimensions_of_bonding": 3, "is_polar": true, "nearest_neighbours_Å": {"Nb–O": 1.84, "Ba–O": 2.67}, "neighbours": {"Ba1": "12 O (3 at 2.77, 6 at 2.99 and 3 at 3.41 Å) [BaO₁₂ cuboctahedron]", "Ba2, Ba3, Ba5, Ba6 and Ba7": "12 O at 2.70 to 3.02 Å", "Ba4": "12 O (6 at 2.94, 3 at 2.95 and 3 at 3.06 Å) [BaO₁₂ anticuboctahedron]", "Ba8": "12 O (3 at 2.67, 6 at 2.95 and 3 at 3.16 Å) [BaO₁₂ cuboctahedron]", "Nb1, Nb2 and Nb3": "6 O at 1.93 to 2.10 Å [NbO₆ octahedron, angles 86 to 97°]", "Nb4 and Nb5": "6 O (3 at 1.84 to 1.85 and 3 at 2.24 to 2.26 Å) [NbO₆ octahedron, uneven bonds, angles 83 to 101°]", "Nb6 and Nb7": "6 O at 2.03 to 2.07 Å and 1 Nb at 2.53 Å [NbO₆ octahedron, angles 87 to 95°]", "O1": "2 Nb at 1.93 and 2.24 Å (170° apart) and 4 Ba (1 at 2.92, 2 at 2.95 and 1 at 3.41 Å)", "O2, O7 and O8": "2 Nb at 2.03 to 2.10 Å (174 to 178° apart) and 4 Ba at 2.84 to 3.16 Å", "O3 and O6": "1 Nb at 1.84 to 1.85 Å and 4 Ba at 2.67 to 2.99 Å", "O4": "2 Nb at 1.98 and 2.26 Å (173° apart) and 4 Ba (1 at 2.81, 2 at 2.94 and 1 at 3.06 Å)", "O5": "2 Nb at 2.07 Å (75° apart) and 4 Ba (1 at 2.79, 1 at 2.83 and 2 at 2.93 Å)"}, "shortest_distances_of_other_pairs_Å": {"Ba–Nb": 3.42, "Ba–Ba": 3.87}, "lowest_mixture_of_other_formulas": [{"formula": "Ba7Nb6O21", "space_group": "R-3m", "share_of_atoms": 0.872, "formation_energy_eV_per_atom": -3.184, "structure_is_by_analogy": true}, {"formula": "BaNbO3", "space_group": "Pm-3m", "share_of_atoms": 0.128, "formation_energy_eV_per_atom": -3.116, "structure_is_from": "the Materials Project"}], "energy_above_that_mixture_meV_per_atom": 32}, "structure": {"cell": {"a": 5.858, "c": 19.001}, "sites": [["Ba", "1a", 0, 0, 0], ["Ba", "1a", 0, 0, 0.2234], ["Ba", "1a", 0, 0, 0.6032], ["Ba", "1b", "1/3", "2/3", 0.099], ["Ba", "1b", "1/3", "2/3", 0.487], ["Ba", "1b", "1/3", "2/3", 0.7192], ["Ba", "1c", "2/3", "1/3", 0.3511], ["Ba", "1c", "2/3", "1/3", 0.8641], ["Nb", "1a", 0, 0, 0.4146], ["Nb", "1a", 0, 0, 0.7925], ["Nb", "1b", "1/3", "2/3", 0.291], ["Nb", "1b", "1/3", "2/3", 0.919], ["Nb", "1c", "2/3", "1/3", 0.1576], ["Nb", "1c", "2/3", "1/3", 0.5352], ["Nb", "1c", "2/3", "1/3", 0.6683], ["O", "3d", 0.1641, 0.8359, 0.8435], ["O", "3d", 0.1674, 0.8326, 0.3551], ["O", "3d", 0.49, 0.51, 0.968], ["O", "3d", 0.4968, 0.5032, 0.2345], ["O", "3d", 0.505, 0.495, 0.6016], ["O", "3d", 0.8296, 0.1704, 0.114], ["O", "3d", 0.8362, 0.1638, 0.4759], ["O", "3d", 0.837, 0.163, 0.7247]], "relaxed_in": "r²SCAN", "before_relaxation": {"source": "a calculated one from the Materials Project", "space_group": "P3m1", "cell": {"a": 5.935, "c": 19.234}, "sites": [["Ba", "1a", 0, 0, 0], ["Ba", "1a", 0, 0, 0.2221], ["Ba", "1a", 0, 0, 0.6054], ["Ba", "1b", "1/3", "2/3", 0.0993], ["Ba", "1b", "1/3", "2/3", 0.4886], ["Ba", "1b", "1/3", "2/3", 0.7224], ["Ba", "1c", "2/3", "1/3", 0.3503], ["Ba", "1c", "2/3", "1/3", 0.8689], ["Nb", "1a", 0, 0, 0.4157], ["Nb", "1a", 0, 0, 0.7951], ["Nb", "1b", "1/3", "2/3", 0.2912], ["Nb", "1b", "1/3", "2/3", 0.9209], ["Nb", "1c", "2/3", "1/3", 0.1572], ["Nb", "1c", "2/3", "1/3", 0.5364], ["Nb", "1c", "2/3", "1/3", 0.6719], ["O", "3d", 0.1642, 0.8358, 0.847], ["O", "3d", 0.1673, 0.8327, 0.3558], ["O", "3d", 0.4902, 0.5098, 0.9713], ["O", "3d", 0.4967, 0.5033, 0.234], ["O", "3d", 0.5055, 0.4945, 0.6042], ["O", "3d", 0.8303, 0.1697, 0.1133], ["O", "3d", 0.836, 0.164, 0.4777], ["O", "3d", 0.8365, 0.1635, 0.7276]]}}, "notes_on_the_results": {"notes": ["Through its 12 O, each Ba shares faces with 6 to 7 Ba and 4 to 8 Nb, and corners with 9 to 12 Ba and 0 to 3 Nb. Through its 6 O, each Nb shares faces with 7 to 8 Ba and 0 to 1 Nb, and corners with 0 to 3 Ba and 3 to 6 Nb (Nb–O–Nb 170 to 178°).", "The magnetic order is undecided, since the lowest states are too close to rank with confidence.", "Its Fermi level lies about 1.2 eV above a gap of about 1.9 eV, with 3 electrons between them for every 39 atoms."]}, "run_times": {"relaxation_and_ground_state": ["The learned potential PET-MAD, first guess at the structure, which DFT may not use (39 atoms): 19 s on 4 vCPUs (AMD EPYC).", "r²SCAN single point, 6 runs (39 atoms, spin-polarised): from 46 s (50 k-points, light settings) to 2.2 min (36 k-points) on 4 vCPUs (Intel Xeon), summing to 9.2 min.", "r²SCAN single point, 17 runs: from 15 s (39 atoms, 50 k-points, light settings) to 2.8 min (78 atoms, 36 k-points, spin-polarised, light settings) on 16 vCPUs (AMD EPYC), summing to 12 min.", "r²SCAN relaxation (39 atoms, 98 k-points, spin-polarised, 10 steps): 2.5 min on 16 vCPUs (AMD EPYC).", "r²SCAN single point with band energies, 3 runs (39 atoms, 225 k-points, spin-polarised): from 1.9 min (bands at 38 k-points) to 2.0 min (bands at 21 k-points) on 16 vCPUs, summing to 5.8 min.", "Together these used 6.1 vCPU-hours."]}}